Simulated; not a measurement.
{"formula": "H5As3O10", "space_group": "P-1", "property": "dielectric response", "method": {"name": "r²SCAN perturbation theory for the field, and r²SCAN+rVV10 finite displacements for the vibrations, at 0 K", "program": "dft", "known_error": "In our tests against measurements, in r²SCAN, electronic permittivities of main-group and closed-shell compounds were typically 4% too high (65 crystals), but no tested crystal was molecular or hydrogen-bonded."}, "notes": ["The indices and the reflectance, at normal incidence, hold well below the gap and above the vibrations, and the polarisability is by Clausius and Mossotti's relation. A single permittivity is a mean over directions, and the single index and the reflectance follow from the mean electronic permittivity. The principal indices are listed lowest first, and the birefringence is their spread.", "Tensors have x along a and y in the plane of a and b, and a Born tensor is that of the atom at its site's listed position, with a row for each direction of the field. An element's sites are numbered in the structure's order.", "The listed frequencies are harmonic, at Γ and transverse, with each degenerate set given once, and a negative one is imaginary. Stability away from Γ wasn't calculated.", "The remaining notes are on the crystal's structure and ground state.", "The gap in r²SCAN+rVV10 is typically 20 to 30% too narrow, by our tests."], "caution": "Some of these results are doubtful; see the notes after them.", "structure": {"cell": {"a": 4.666, "b": 5.645, "c": 7.128, "alpha": 100.49, "beta": 98.03, "gamma": 100.67}, "sites": [["H", "1a", 0, 0, 0], ["H", "2i", 0.2205, 0.6654, 0.8937], ["H", "2i", 0.439, 0.3009, 0.3293], ["As", "1f", 0.5, 0, 0.5], ["As", "2i", 0.1079, 0.2591, 0.7727], ["O", "2i", 0.0004, 0.794, 0.021], ["O", "2i", 0.1817, 0.735, 0.3979], ["O", "2i", 0.3228, 0.5515, 0.8169], ["O", "2i", 0.3341, 0.0633, 0.7229], ["O", "2i", 0.3096, 0.1986, 0.3945]], "relaxed_in": "r²SCAN+rVV10", "starting_structure": "a calculated one from the Materials Project"}, "values": {"static_permittivity": null, "electronic_permittivity": 2.92, "ionic_permittivity": null, "refractive_index": 1.71, "principal_refractive_indices": [1.674, 1.695, 1.756], "birefringence": 0.083, "reflectance_below_the_gap": 0.068, "electronic_polarisability_Å3_per_formula_unit": 16.6, "static_permittivity_tensor": null, "electronic_permittivity_tensor": [[3.04, -0.03, -0.08], [-0.03, 2.83, 0.05], [-0.08, 0.05, 2.89]], "born_charges_e": [{"site": "H1", "mean": 1.12, "tensor": [[0.27, 0.05, 0.07], [-0.35, 2.61, -0.45], [0.23, -1.31, 0.5]]}, {"site": "H2", "mean": 0.77, "tensor": [[0.82, -0.3, -0.34], [-0.54, 0.62, 0.37], [-0.65, 0.32, 0.88]]}, {"site": "H3", "mean": 0.66, "tensor": [[0.57, 0.09, -0.13], [0.37, 0.85, -0.36], [-0.19, -0.26, 0.55]]}, {"site": "As1", "mean": 4.46, "tensor": [[5.33, 1.33, -1.15], [-0.3, 3.48, 0.62], [0.27, 0.89, 4.58]]}, {"site": "As2", "mean": 3.58, "tensor": [[3.76, -0.3, 0.18], [0.4, 3.23, 0.29], [-0.24, 0.3, 3.75]]}, {"site": "O1", "mean": -1.74, "tensor": [[-1.23, 0, 0.34], [0.2, -2.14, 0.26], [0.49, 0.75, -1.87]]}, {"site": "O2", "mean": -1.62, "tensor": [[-2.02, -0.4, -0.65], [-0.31, -1.19, -0.3], [-0.75, -0.36, -1.64]]}, {"site": "O3", "mean": -1.44, "tensor": [[-1.19, -0.01, 0.18], [-0.13, -1.86, -0.3], [0.35, -0.4, -1.25]]}, {"site": "O4", "mean": -1.66, "tensor": [[-2.19, 0.39, 0.84], [0.42, -1.08, -0.29], [0.75, -0.32, -1.71]]}, {"site": "O5", "mean": -1.35, "tensor": [[-1.33, -0.17, 0.13], [-0.08, -1.47, 0.25], [-0.02, 0.17, -1.25]]}], "infrared_active_frequencies_cm-1": [-486, 133, 193, 210, 227, 269, 296, 313, 317, 358, 375, 464, 493, 574, 586, 714, 747, 766, 828, 844, 943, 1050, 1141, 1240, 1500, 3113, 3485], "permittivity_that_each_adds": null, "other_optical_frequencies_cm-1": [112, 119, 158, 195, 215, 248, 278, 303, 339, 400, 497, 519, 607, 645, 667, 719, 774, 800, 872, 901, 1120, 1266, 3086, 3482], "highest_polar_longitudinal_frequency_cm-1": 3529}, "ground_state": {"method": "r²SCAN+rVV10", "program": "dft", "energy_above_hull_meV_per_atom": 0, "magnetic_order": "none"}, "notes_on_the_results": {"notes": ["Light that passes straight through the layers has indices of 1.686 and 1.751, which differ by 0.065.", "The static permittivity is too unsure to count as a result. A vibration at Γ is imaginary, at 486i cm⁻¹, so in r²SCAN+rVV10 the crystal would distort, unless zero-point motion or heat holds it. The ions' response holds only at a minimum. Moving the atoms along the vibration at 486i cm⁻¹ would lower the space group to P1. From the electrons and the real vibrations alone, the static permittivity would be principal values of 6.27, 6.89 and 7.49, with a mean of 6.88. That leaves out a polar vibration that came out imaginary or at zero, so a real crystal's value may be far higher for a field along that vibration's dipole.", "The lowest optical vibration's kinetic energy is 56% H, 27% O and 16% As, and the highest one's 94% H.", "By site, the lowest vibration's kinetic energy is 52% H1, 14% O3 and 14% As2.", "A proton lies in a short hydrogen bond, which harmonic vibrations describe poorly.", "The structure's symmetry forbids piezoelectricity."]}, "run_times": {"this_property": ["r²SCAN+rVV10 finite-difference Γ-point phonons with their ground state (18 atoms, 60 k-points): 2.3 min on 16 vCPUs (AMD EPYC).", "r²SCAN DFPT permittivity and Born charges with their ground state (18 atoms, 60 k-points, further k-points of its own for the field's response): 12 s on 16 vCPUs (AMD EPYC).", "Together these used 40 vCPU-minutes."]}}